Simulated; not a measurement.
{"formula": "KAcPdO3", "space_group": "C2/m", "property": "refractive index and optical absorption", "method": {"name": "r²SCAN by independent particles, moved to HSE06's gap, without excitons, local fields, phonons or spin–orbit coupling", "program": "dft", "known_error": "In our tests on 54 crystals with direct gaps over 1.2 eV, it missed the refractive index measured below the gap by 3% on average, while Abbe numbers were about a quarter too high, and absorption near the edge was often only half the measured."}, "notes": ["The onsets share the error of HSE06's gap. We have no test on such crystals, and in our tests on nine compounds of Pd, Pt or Ir without moments, none an oxide, fluoride or chloride, HSE06 missed the measured gap by 0.3 eV on average, either way.", "Coordinates of k are in the reciprocal axes of the conventional cell."], "caution": "Some of these results are doubtful; see the notes after them.", "structure": {"cell": {"a": 13.8, "b": 4.041, "c": 7.56, "beta": 106.54}, "sites": [["K", "4i", 0.1392, 0, 0.0664], ["Pd", "4i", 0.494, 0, 0.7332], ["Ac", "4i", 0.1507, 0, 0.5898], ["O", "4i", 0.0065, 0, 0.2976], ["O", "4i", 0.3375, 0, 0.6395], ["O", "4i", 0.3511, 0, 0.2023]], "relaxed_in": "r²SCAN", "starting_structure": "a calculated one from the Alexandria database"}, "values": {"refractive_index_at_long_wavelengths": 2.14, "electronic_permittivity": 4.57, "refractive_index_at_589_nm": 2.25, "refractive_index_at_589_nm_by_polarisation": {"at 4° from c": 2.01, "nearly perpendicular to the bc plane": 2.29, "along b": 2.42}, "birefringence_at_long_wavelengths": 0.296, "birefringence_at_589_nm": 0.41, "abbe_number": null, "onset_of_direct_absorption_at_1_per_μm_eV": 3.12, "onset_above_band_gap_eV": 1.16, "onset_of_direct_absorption_at_10_per_μm_eV": 3.38, "direct_absorption_at_589_nm_per_μm": 0, "efficiency_of_an_ideal_solar_cell_0.5_μm_thick_by_direct_absorption_percent": 3.1}, "ground_state": {"method": "r²SCAN", "program": "dft", "energy_above_hull_meV_per_atom": 0, "magnetic_order": "none"}, "notes_on_the_results": {"notes": ["Every transition is moved up by 1.37 eV, which makes the least direct gap 2.46 eV, as in HSE06. The band gap in HSE06 is 1.96 eV, and without phonons nothing is absorbed between the two.", "The transition across r²SCAN's least direct gap, at the zone-boundary point k = (1, 0, 0), is forbidden or nearly so: its Kane energy 2|p|²/m is under 0.01 eV. The first transition at that point whose mean Kane energy is 1 eV or more lies 0.94 eV higher.", "Direct absorption that is under 1 per μm, but can still matter in a thick piece, begins at the least direct gap of 2.46 eV.", "Some polarisation reaches 1 per μm at 3.10 eV, and at 3.38 eV all of them do, a spread of 0.28 eV. The first polarisation lies along b and the last at 52° from a, 90° apart.", "Up to 9 eV, the mean ε₂, smoothed by 0.1 eV, has peaks of 3.2 at 3.9 eV, 3.1 at 4.7 eV and 6.4 at 6.7 eV.", "The mean index rises by 0.1056 from 656 to 486 nm, for an Abbe number of 11.8, which doesn't count, since the crystal absorbs at or near those wavelengths.", "Sunlight (AM1.5G) offers 15.4 mA/cm² above the band gap of 1.96 eV, of which a film 500 nm thick on a mirror, with no reflection at its front, absorbs 2.1 by direct transitions. With only the radiative loss of a perfect absorber with that gap, a film's efficiency would be 3.1%. With so indirect a gap a real film also absorbs with a phonon's help, as silicon does, and could be far more efficient. That is as uncertain as the absorption near the edge.", "The shift exceeds the gap that it corrects, so the strength of the absorption near the edge is uncertain.", "The remaining notes are on the crystal's structure and ground state.", "In our tests on compounds of Rh, Ir, Pd, Pt or Au with oxygen or a halogen, so narrow a gap in r²SCAN was typically 45 to 65% narrower than HSE06's, which may itself be too wide."]}, "run_times": {"this_property": ["HSE06 single point with band energies (12 atoms, 80 k-points, bands at 5 k-points): 59 s on 32 vCPUs (Intel Xeon).", "r²SCAN single point with independent-particle optics, 2 runs (12 atoms, 160 k-points): 73 s (1 k-point for the optics, 51 empty bands) and 28 min (76 empty bands, k·p interpolation between the k-points) on 4 vCPUs (Intel Xeon).", "Together these used 2.4 vCPU-hours."]}}